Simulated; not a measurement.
{"material": "P-31c Ti₃O(0001) on Pm-3m TmIn₃(110)", "family": "joints between two conductors", "design": {"substrate": "TmIn3", "film": "Ti3O", "fit": 1}, "method": "One abrupt interface between two stoichiometric slabs in vacuum, at 0 K, with the film strained to the substrate. Indices are on the axes of each space group's standard setting. Each crystal was relaxed beforehand in r²SCAN+rVV10 in VASP. The learned potential PET-MAD ranked its faces and endings, and with D3 chose the arrangement, and but for magnetic metals and some other magnets set the film's thinning and inner displacements and each slab's far face, which DFT holds as they are. r²SCAN+rVV10 in our DFT code (PAW, 480 eV, dipole correction) relaxed up to 6 Å on each side of the interface, and the same atoms of each slab alone, for up to three pairs of endings. The values are those of the pair with the highest work of separation less the cost of its two cuts, which is the potential's less what the bare slabs gain in DFT.", "check_against_measurements": {"summary": "The works were compared with published values for 30 pairs. The 6 pairs of solid elements, whose values rest on estimated surface energies, were 0.27 J/m² off (root mean square), but the 24 of a metal on a carbide, nitride or boride, mostly measured as liquid drops and then raised by 28% (the median by which the solid metals' calculated surface energies exceed their liquids' measured surface tensions), were 1.3 J/m² too high on average, and their differences hardly beat predicting none (1.15 against 1.26 J/m²). The work functions of 41 faces, nearly all of elements, were 0.31 eV off, and 0.11 eV too low on average. Works between other compounds, and the distance, are unchecked. About a fifth of the library was added after this comparison: most of its magnets, ordered alloys and semimetals, every crystal of over 24 atoms, and those with Pr, Nd or a noble gas.", "properties": {"work of separation": {"bar": "missed, with an error in a change of 1.18 J/m², against a bar of 0.45 and 1.44 for predicting no change", "least_change_taken_as_resolved": "1.45 J/m²"}, "contact potential": {"bar": "missed, with an error in a change of 0.41 eV, against a bar of 0.30 and 0.82 for predicting no change", "least_change_taken_as_resolved": "0.45 eV"}}}, "known_limit": "Where our DFT code holds a lanthanide's 4f shell in the core, it uses pslibrary's PAW files with an added f projector. That projector was set by agreement with VASP, so a repeat in VASP isn't wholly independent.", "warnings": ["The 4f electrons of Tm are held in the core, as for a trivalent atom, by pslibrary's PAW files with an added f projector that was set by agreement with VASP.", "Nothing tests how far the two crystals would react in time, or whether this interface could be grown. Other faces, endings or oxygen contents can give very different values."], "caution": "Some of these results are doubtful; see the notes after them.", "substrate": {"formula": "TmIn3", "space_group": "Pm-3m", "lattice_lengths_A": [4.554, 4.554, 4.554], "face": "(110)", "cells_in_the_ending": 1, "outer_planes_before_relaxing": "In₂, TmIn at 1.6 Å", "on_the_relaxed_bare_face": "each element's outermost atom lies at a depth of 0.0 Å for In and 1.7 Å for Tm", "bare_work_function_eV": 4.08}, "film": {"formula": "Ti3O", "space_group": "P-31c", "lattice_lengths_A": [5.127, 5.127, 9.462], "face": "(0001)", "cells_in_the_ending": 1, "outer_planes_before_relaxing": "Ti₃, Ti₃ at 2.2 Å", "on_the_relaxed_bare_face": "each element's outermost atom lies at a depth of 0.0 Å for Ti and 3.4 Å for O", "note": "The lattice lengths are the unstrained crystal's, and the bare levels the strained film's.", "bare_work_function_eV": 4.59}, "fit": "5 cells of Ti₃O(0001) on 4 of TmIn₃(110), with [1-100] along [001], in 117.3 Å² and 184 atoms; the film is strained by +2.6% and +0.5% in the plane and −0.8% along its normal", "values": {"work_of_separation_J_per_m2": 2.69, "shortest_distance_across_A": 2.75, "contact_potential_eV": 0.52}, "standard_errors": {"work_of_separation_J_per_m2": 0.03, "contact_potential_eV": 0.24, "shortest_distance_across_A": 0.03}, "definitions": {"work_of_separation_J_per_m2": "The energy to part the interface into two relaxed slabs, with the film still strained.", "shortest_distance_across_A": "The shortest distance between an atom of the substrate and one of the film.", "contact_potential_eV": "The film's work function less the substrate's, on the bare faces that join.", "standard_errors": "Rough allowances for tied endings, a field in a slab, charge in r²SCAN's bands or a semimetal's gap on the k-mesh. They aren't statistical, and leave out the method's own error."}, "search": ["the learned potential PET-MAD, with D3's dispersion, relaxed 48 placings of 6 pairs of endings, and has a work of separation of 2.81 J/m² for this one", "TmIn₃ ends, before relaxing and in one cell of its face, in In₂, TmIn at 1.6 Å", "Ti₃O ends, before relaxing and in one cell of its face, in Ti₃, Ti₃ at 2.2 Å", "the potential has no spin, and was given Y in place of Tm"], "other_endings": ["in the same DFT with TmIn₃ ending in TmIn, In₂ at 1.6 Å, which ranks 0.06 J/m² behind: contact potential +1.00 eV and work of separation 2.62 J/m², with a bare work function of 3.59 eV for TmIn₃ and Ti–In nearest across (its joined cell's furthest atom, of In, moved 1.90 Å; less sure, for a rearranged joined cell)", "in the same DFT with TmIn₃ ending in TmIn, In₂ at 1.6 Å and Ti₃O ending in O, Ti₃ at 1.3 Å (the cut goes through a plane of O₂, and leaves it partly filled, with O), which ranks 0.68 J/m² behind: contact potential +0.47 eV and work of separation 1.86 J/m², with a bare work function of 3.59 eV for TmIn₃, a bare work function of 4.06 eV for Ti₃O and O–Tm nearest across (its joined cell's furthest atom, of Tm, moved 0.55 Å)", "another pair of endings ties with the first, in this ranking or in the potential's alone, so its values could have come first"], "bonding": "shortest distance across 2.75 Å (Ti–In, the film's atom first); contacts within 1.17 times their covalent radii and 0.7 Å of both atoms' shortest: Ti–In 29.8 per nm² at 2.75–3.43 Å, Ti–Tm 1.7 per nm² at 3.70–3.71 Å", "structure": {"cell_A": [[-9.109, 0.0, 0.0], [-4.554, -12.881, 0.0], [0.0, 0.0, 40.32]], "symbols": "Tm In In In Tm In In In Tm In In In Tm In In In Tm In In In Tm In In In Tm In In In Tm In In In Tm In In In Tm In In In Tm In In In Tm In In In Tm In In In Tm In In In Tm In In In Tm In In In O O Ti Ti Ti Ti Ti Ti O O Ti Ti Ti Ti Ti Ti O O Ti Ti Ti Ti Ti Ti O O Ti Ti Ti Ti Ti Ti O O Ti Ti Ti Ti Ti Ti O O Ti Ti Ti Ti Ti Ti O O Ti Ti Ti Ti Ti Ti O O Ti Ti Ti Ti Ti Ti O O Ti Ti Ti Ti Ti Ti O O Ti Ti Ti Ti Ti Ti O O Ti Ti Ti Ti Ti Ti O O Ti Ti Ti Ti Ti Ti O O Ti Ti Ti Ti Ti Ti O O Ti Ti Ti Ti Ti Ti O O Ti Ti Ti Ti Ti Ti", "substrate_atoms": 64, "positions_from_the_learned_potential_A": [[-9.11, -6.44, 7.33], [-9.11, -3.22, 7.11], [-6.83, -4.77, 8.7], [-6.83, -1.66, 8.71], [-9.11, -3.22, 10.49], [-9.11, -6.44, 10.46], [-6.83, -1.61, 12.06], [-6.83, -4.83, 12.06], [-9.11, -6.44, 13.75], [-9.11, -3.27, 13.77], [-6.82, -4.92, 15.42], [-6.86, -1.6, 15.26], [-9.1, -3.24, 16.96], [-9.12, -6.19, 18.21], [-6.81, -1.49, 18.36], [-6.61, -4.56, 18.44], [-4.56, -6.44, 7.33], [-4.56, -3.22, 7.11], [-2.28, -4.77, 8.7], [-2.28, -1.66, 8.71], [-4.55, -3.22, 10.49], [-4.56, -6.44, 10.46], [-2.28, -1.61, 12.06], [-2.28, -4.83, 12.06], [-4.55, -6.45, 13.75], [-4.56, -3.26, 13.7], [-2.29, -4.92, 15.43], [-2.25, -1.6, 15.26], [-4.55, -3.13, 16.8], [-4.54, -6.73, 18.21], [-2.3, -1.49, 18.35], [-2.48, -4.54, 18.45], [-4.56, -0.0, 7.33], [-9.11, -9.66, 7.11], [-6.83, -11.21, 8.7], [-6.83, -8.1, 8.71], [-9.11, -9.66, 10.49], [-9.11, -12.88, 10.46], [-6.83, -8.05, 12.06], [-6.83, -11.27, 12.06], [-9.11, -12.88, 13.7], [-9.11, -9.62, 13.71], [-6.8, -11.28, 15.26], [-6.85, -7.96, 15.44], [-9.1, -9.77, 16.82], [-9.11, -12.87, 16.93], [-7.05, -8.34, 18.47], [-6.8, -11.37, 18.38], [-0.0, -0.0, 7.33], [-4.56, -9.66, 7.11], [-11.39, -11.21, 8.7], [-11.39, -8.1, 8.71], [-4.55, -9.66, 10.49], [-4.56, -12.88, 10.46], [-11.39, -8.05, 12.06], [-11.39, -11.27, 12.06], [-9.11, -0.0, 13.69], [-4.55, -9.61, 13.76], [-11.41, -11.28, 15.26], [-11.37, -7.96, 15.45], [-4.56, -9.64, 16.93], [-9.11, -0.01, 17.11], [-11.18, -8.38, 18.48], [-11.42, -11.38, 18.37], [-9.08, -0.97, 33.21], [-1.5, -3.54, 33.21], [-3.01, -4.31, 32.29], [-9.17, -4.43, 32.28], [-1.41, -1.86, 32.27], [-1.5, -0.1, 30.02], [-4.5, -0.07, 30.02], [-3.05, -2.64, 30.03], [-9.09, -0.94, 28.81], [-3.01, -0.94, 28.81], [-1.5, -1.78, 27.58], [-4.49, -1.82, 27.57], [-7.6, -12.13, 27.57], [-3.02, -2.64, 25.36], [-9.13, -2.59, 25.37], [-10.57, -5.18, 25.39], [-9.08, -0.89, 24.11], [-1.51, -3.48, 24.14], [-3.02, -4.35, 22.94], [-9.11, -4.34, 22.95], [-1.42, -1.81, 22.88], [-1.5, -0.05, 20.71], [-9.1, -12.87, 20.24], [-2.96, -2.69, 20.73], [-4.53, -3.55, 33.21], [-6.06, -6.12, 33.21], [-7.57, -6.88, 32.29], [-4.62, -7.01, 32.28], [-5.96, -4.44, 32.27], [-6.05, -2.68, 30.02], [-9.05, -2.65, 30.02], [-7.6, -5.22, 30.03], [-4.53, -3.52, 28.81], [-7.56, -3.52, 28.81], [-6.05, -4.35, 27.58], [-9.05, -4.4, 27.57], [-7.6, -1.83, 27.57], [-7.57, -5.23, 25.39], [-4.58, -5.17, 25.39], [-6.0, -7.77, 25.39], [-4.53, -3.45, 24.12], [-6.08, -6.07, 24.18], [-7.58, -6.95, 22.96], [-4.56, -6.89, 23.01], [-6.0, -4.4, 22.93], [-6.14, -2.71, 20.73], [-9.09, -2.63, 20.58], [-7.67, -5.27, 20.84], [-4.53, -8.7, 33.21], [-6.06, -11.27, 33.21], [-7.57, -12.03, 32.29], [-4.62, -12.16, 32.28], [-5.96, -9.59, 32.27], [-6.05, -7.83, 30.02], [-9.05, -7.8, 30.02], [-7.6, -10.37, 30.03], [-4.53, -8.67, 28.81], [-7.56, -8.67, 28.81], [-6.05, -9.51, 27.58], [-9.05, -9.55, 27.57], [-7.6, -6.98, 27.57], [-7.56, -10.39, 25.36], [-4.58, -10.35, 25.37], [-1.45, -0.03, 25.36], [-4.51, -8.65, 24.15], [-6.06, -11.23, 24.1], [-7.59, -12.08, 22.82], [-4.57, -12.06, 22.85], [-5.96, -9.52, 22.89], [-5.92, -7.6, 20.84], [-9.11, -7.83, 20.66], [-7.59, -10.22, 20.75], [-9.08, -6.12, 33.21], [-10.61, -8.7, 33.21], [-12.12, -9.46, 32.29], [-9.17, -9.59, 32.28], [-10.52, -7.01, 32.27], [-10.6, -5.25, 30.02], [-4.5, -5.22, 30.02], [-3.05, -7.79, 30.03], [-9.09, -6.1, 28.81], [-3.01, -6.1, 28.81], [-10.6, -6.93, 27.58], [-4.49, -6.98, 27.57], [-3.05, -4.4, 27.57], [-3.01, -7.81, 25.38], [-9.14, -7.77, 25.39], [-10.56, -10.36, 25.37], [-9.07, -6.05, 24.17], [-10.63, -8.67, 24.16], [-12.13, -9.48, 22.88], [-9.12, -9.52, 22.94], [-10.51, -6.97, 22.96], [-10.51, -5.26, 20.84], [-4.54, -5.06, 20.64], [-3.12, -7.57, 20.85], [-9.08, -11.28, 33.21], [-6.06, -0.97, 33.21], [-7.57, -1.73, 32.29], [-4.62, -1.86, 32.28], [-10.52, -12.17, 32.27], [-10.6, -10.41, 30.02], [-4.5, -10.37, 30.02], [-7.6, -0.07, 30.03], [-9.09, -11.25, 28.81], [-12.12, -11.25, 28.81], [-10.6, -12.08, 27.58], [-4.49, -12.13, 27.57], [-12.16, -9.55, 27.57], [-7.56, -0.07, 25.35], [-4.58, -0.04, 25.34], [-6.01, -2.6, 25.37], [-9.07, -11.24, 24.11], [-6.05, -0.92, 24.09], [-7.59, -1.76, 22.89], [-4.57, -1.78, 22.79], [-10.51, -12.13, 22.82], [-10.57, -10.26, 20.74], [-4.54, -10.28, 20.56], [-7.56, -0.04, 20.72]], "relaxed_positions_A": [[-9.11, -6.44, 7.33], [-9.11, -3.22, 7.11], [-6.83, -4.77, 8.7], [-6.83, -1.66, 8.71], [-9.11, -3.22, 10.49], [-9.11, -6.44, 10.46], [-6.83, -1.61, 12.06], [-6.83, -4.83, 12.06], [-9.11, -6.44, 13.71], [-9.11, -3.29, 13.77], [-6.82, -4.92, 15.42], [-6.88, -1.61, 15.24], [-9.11, -3.24, 16.94], [-9.1, -6.05, 18.26], [-6.82, -1.52, 18.35], [-6.5, -4.57, 18.44], [-4.56, -6.44, 7.33], [-4.56, -3.22, 7.11], [-2.28, -4.77, 8.7], [-2.28, -1.66, 8.71], [-4.55, -3.22, 10.49], [-4.56, -6.44, 10.46], [-2.28, -1.61, 12.06], [-2.28, -4.83, 12.06], [-4.55, -6.44, 13.71], [-4.56, -3.27, 13.67], [-2.28, -4.92, 15.41], [-2.24, -1.6, 15.24], [-4.56, -3.09, 16.72], [-4.54, -6.87, 18.28], [-2.3, -1.52, 18.35], [-2.6, -4.56, 18.41], [-4.56, -0.0, 7.33], [-9.11, -9.66, 7.11], [-6.83, -11.21, 8.7], [-6.83, -8.1, 8.71], [-9.11, -9.66, 10.49], [-9.11, -12.88, 10.46], [-6.83, -8.05, 12.06], [-6.83, -11.27, 12.06], [-9.11, -12.88, 13.69], [-9.11, -9.62, 13.68], [-6.78, -11.28, 15.25], [-6.86, -7.97, 15.42], [-9.1, -9.81, 16.74], [-9.11, -12.89, 16.92], [-7.15, -8.35, 18.45], [-6.82, -11.38, 18.37], [-0.0, -0.0, 7.33], [-4.56, -9.66, 7.11], [-11.39, -11.21, 8.7], [-11.39, -8.1, 8.71], [-4.55, -9.66, 10.49], [-4.56, -12.88, 10.46], [-11.39, -8.05, 12.06], [-11.39, -11.27, 12.06], [-9.11, -0.0, 13.67], [-4.55, -9.6, 13.76], [-11.43, -11.28, 15.25], [-11.37, -7.97, 15.43], [-4.55, -9.66, 16.93], [-9.11, -0.01, 17.13], [-11.05, -8.36, 18.45], [-11.38, -11.38, 18.38], [-9.09, -0.96, 33.23], [-1.51, -3.53, 33.24], [-3.02, -4.29, 32.31], [-9.18, -4.42, 32.31], [-1.41, -1.85, 32.3], [-1.5, -0.09, 30.04], [-4.5, -0.06, 30.05], [-3.05, -2.63, 30.05], [-9.09, -0.93, 28.84], [-3.01, -0.93, 28.83], [-1.5, -1.77, 27.6], [-4.5, -1.81, 27.6], [-7.61, -12.12, 27.59], [-3.02, -2.61, 25.36], [-9.15, -2.58, 25.39], [-10.58, -5.18, 25.4], [-9.08, -0.88, 24.13], [-1.52, -3.47, 24.16], [-3.03, -4.35, 22.96], [-9.14, -4.33, 22.94], [-1.42, -1.8, 22.89], [-1.49, -0.04, 20.72], [-9.06, -12.87, 20.25], [-2.92, -2.7, 20.76], [-4.53, -3.53, 33.23], [-6.06, -6.11, 33.24], [-7.57, -6.87, 32.31], [-4.63, -7.0, 32.31], [-5.97, -4.42, 32.3], [-6.06, -2.66, 30.04], [-9.06, -2.63, 30.05], [-7.61, -5.21, 30.05], [-4.54, -3.51, 28.84], [-7.57, -3.51, 28.83], [-6.06, -4.34, 27.6], [-9.05, -4.39, 27.6], [-7.61, -1.81, 27.59], [-7.57, -5.2, 25.39], [-4.6, -5.15, 25.4], [-6.01, -7.76, 25.41], [-4.54, -3.45, 24.13], [-6.08, -6.06, 24.19], [-7.59, -6.94, 22.98], [-4.57, -6.89, 23.0], [-6.01, -4.4, 22.91], [-6.13, -2.69, 20.74], [-9.06, -2.62, 20.59], [-7.69, -5.26, 20.84], [-4.53, -8.69, 33.23], [-6.06, -11.26, 33.24], [-7.57, -12.02, 32.31], [-4.63, -12.15, 32.31], [-5.97, -9.58, 32.3], [-6.06, -7.82, 30.04], [-9.06, -7.79, 30.05], [-7.61, -10.36, 30.05], [-4.54, -8.66, 28.84], [-7.57, -8.66, 28.83], [-6.06, -9.49, 27.6], [-9.05, -9.54, 27.6], [-7.61, -6.97, 27.59], [-7.56, -10.37, 25.36], [-4.59, -10.33, 25.39], [-1.45, -0.02, 25.38], [-4.52, -8.63, 24.17], [-6.06, -11.22, 24.12], [-7.58, -12.08, 22.85], [-4.57, -12.06, 22.86], [-5.96, -9.51, 22.87], [-5.99, -7.59, 20.84], [-9.07, -7.79, 20.67], [-7.57, -10.24, 20.77], [-9.09, -6.11, 33.23], [-10.62, -8.68, 33.24], [-12.13, -9.45, 32.31], [-9.18, -9.57, 32.31], [-10.52, -7.0, 32.3], [-10.61, -5.24, 30.04], [-4.5, -5.21, 30.05], [-3.05, -7.78, 30.05], [-9.09, -6.08, 28.84], [-3.01, -6.08, 28.83], [-10.61, -6.92, 27.6], [-4.5, -6.96, 27.6], [-3.06, -4.39, 27.59], [-3.01, -7.79, 25.39], [-9.15, -7.75, 25.4], [-10.56, -10.35, 25.39], [-9.09, -6.04, 24.18], [-10.62, -8.66, 24.17], [-12.14, -9.49, 22.92], [-9.12, -9.5, 22.93], [-10.52, -6.97, 22.93], [-10.56, -5.26, 20.82], [-4.51, -5.1, 20.67], [-3.14, -7.65, 20.85], [-9.09, -11.26, 33.23], [-6.06, -0.96, 33.24], [-7.57, -1.72, 32.31], [-4.63, -1.85, 32.31], [-10.52, -12.15, 32.3], [-10.61, -10.39, 30.04], [-4.5, -10.36, 30.05], [-7.61, -0.05, 30.05], [-9.09, -11.24, 28.84], [-12.12, -11.24, 28.83], [-10.61, -12.07, 27.6], [-4.5, -12.12, 27.6], [-12.16, -9.54, 27.59], [-7.56, -0.05, 25.35], [-4.58, -0.03, 25.36], [-6.01, -2.59, 25.38], [-9.07, -11.22, 24.12], [-6.05, -0.91, 24.1], [-7.59, -1.77, 22.92], [-4.59, -1.78, 22.79], [-10.51, -12.12, 22.82], [-10.6, -10.23, 20.76], [-4.51, -10.31, 20.58], [-7.54, -0.05, 20.74]], "largest_force_eV_per_A": 0.031}, "notes_on_the_results": {"warnings": ["The joined cell has rearranged, moving an atom of In in TmIn₃ by 1.4 Å, and another search could end elsewhere."]}, "run_times": ["structure search with the learned potential PET-MAD and D3 (184 atoms): 402 s on 16 vCPUs (AMD EPYC).", "r²SCAN+rVV10 relaxation of a slab in our DFT code, 7 runs (64 to 184 atoms): 65 to 761 s each on 16 vCPUs (AMD EPYC).", "r²SCAN+rVV10 single point of a slab in our DFT code, 3 runs (184 atoms): 431 to 783 s each on 60 vCPUs (Intel Xeon).", "r²SCAN+rVV10 single point of a slab in our DFT code, 4 runs (64 to 120 atoms): 70 to 208 s each on 16 vCPUs (AMD EPYC)."]}